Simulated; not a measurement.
{"formula": "Na3SrEu2Bi3", "space_group": "Amm2", "property": "Mössbauer parameters", "of": {"nucleus": "151Eu"}, "method": {"name": "r²SCAN+rVV10", "program": "dft", "known_error": "In our tests its isomer shifts missed 26 measured ones by 1.3 mm/s on average, of a range of 14."}, "notes": ["The parameters are for atoms at rest. Velocities are for the γ ray of 21.54 keV. The coupling is eQVzz, for the ground level's tabulated quadrupole moment Q of +903 mb (Stone, IAEA, INDC(NDS)-0833, 2021).", "The isomer shift is against EuF₃, from the density at the nucleus by a straight line that is fitted to the measured shifts of 26 sites. It spreads the shifts of Eu(II) about half as widely again as they are measured. For Eu(III) it has held only in oxides and a fluoride. Beside Cl and Br, r²SCAN left that ion partly divalent, and its shift 4 mm/s too low. We haven't compared this nucleus's calculated couplings with measured ones.", "Spin–orbit coupling is left out, which can move the gradients at and beside Eu and Bi. In our tests it moved some heavy elements' by next to nothing, and Bi's in Bi₂Se₃ by over half.", "The gradients are those of the magnetic state, whose order, uneven filling of the orbitals or slight distortion can give a site a gradient or an asymmetry that the structure's symmetry forbids.", "The remaining notes are on the crystal's structure and ground state.", "r²SCAN can make the volume of a compound of divalent Eu 5% too small.", "r²SCAN puts europium's filled 4f states too high, so the real gap may be much wider than r²SCAN's.", "The ground state's two gaps alone don't show whether spin–orbit coupling has inverted the bands.", "With spin–orbit coupling a gap in r²SCAN+rVV10 is usually too narrow, unless the bands are inverted, so it needn't be nearer the real one than the gap without.", "r²SCAN+rVV10 can choose the wrong magnetic order, or give one to a crystal that really has none."], "values": {"sites": {"Eu": {"isomer_shift_mm_per_s": -11.7, "quadrupole_coupling_mm_per_s": 11.89, "Vzz_1e21_V_per_m2": 9.46, "asymmetry": 0.06, "Vzz_axis": "towards a neighbouring Bi"}}}, "structure": {"cell": {"a": 4.893, "b": 14.349, "c": 8.219}, "sites": [["Na", "2a", 0, 0, 0], ["Na", "4d", 0, 0.1205, 0.3627], ["Sr", "2b", 0.5, 0, 0.6634], ["Eu", "4e", 0.5, 0.2091, 0.0348], ["Bi", "2b", 0.5, 0, 0.238], ["Bi", "4d", 0, 0.1687, 0.7439]], "relaxed_in": "r²SCAN+rVV10", "starting_structure": "a calculated one from the Open Quantum Materials Database"}, "ground_state": {"method": "r²SCAN+rVV10", "program": "dft", "energy_above_hull_meV_per_atom": 2, "magnetic_order": "antiferromagnetic"}, "notes_on_the_results": {"notes": ["No hyperfine field is given, since in our tests at Eu and Gd its contact part was 3 to 8 times the whole measured field."]}, "run_times": {"this_property": ["r²SCAN+rVV10 single point with electric field gradients (18 atoms, 160 k-points, spin-polarised): 1.8 min on 16 vCPUs (Intel Xeon)."]}}